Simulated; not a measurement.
{"formula": "YSc4Cu5", "space_group": "P4/mmm", "property": "plasma frequency and Fermi velocity", "method": {"name": "r²SCAN", "program": "The DFT code and BoltzTraP2 26.3.1", "known_error": "In our tests on 28 metals, its plasma frequencies missed the measured ones by 13% in the median and were mostly too high, most of all in the magnets Fe and FeSn, at 1.7 and 2.6 times the measured."}, "notes": ["BoltzTraP2 interpolated the bands from 304 irreducible k-points. The sums over the Fermi surface are at 300 K, without spin–orbit coupling. The plasma frequency is Drude's, unscreened. All electrons are taken to have one mean free path λ, which isn't calculated. Correlations that make electrons heavier are left out."], "structure": {"cell": {"a": 3.283, "c": 16.383}, "sites": [["Y", "1a", 0, 0, 0], ["Sc", "2g", 0, 0, 0.2078], ["Sc", "2g", 0, 0, 0.4027], ["Cu", "1d", 0.5, 0.5, 0.5], ["Cu", "2h", 0.5, 0.5, 0.1165], ["Cu", "2h", 0.5, 0.5, 0.3039]], "relaxed_in": "r²SCAN", "starting_structure": "a calculated one from the Alexandria database"}, "values": {"plasma_frequency_eV": 4.71, "rms_fermi_velocity_1e5_m_per_s": 5.09, "resistivity_times_mean_free_path_1e-16_ohm_m2": 11.6, "lowest_plasma_frequency_eV": 3.4, "highest_plasma_frequency_eV": 5.25, "resistivity_times_mean_free_path_along_best_axis_1e-16_ohm_m2": 9.44, "resistivity_times_mean_free_path_along_worst_axis_1e-16_ohm_m2": 21.8}, "ground_state": {"method": "r²SCAN", "program": "dft", "energy_above_hull_meV_per_atom": 12, "magnetic_order": "none"}, "notes_on_the_results": {"notes": ["The plasma frequency is 5.25 eV in the ab plane and 3.40 along c, with a root mean square of 4.71. On their own k-mesh, these sums have 0.58 states per eV and atom at the Fermi level.", "The resistivity times λ is 9.44 × 10⁻¹⁶ Ω m² in the ab plane and 21.8 along c, with a harmonic mean of 11.6."]}, "run_times": {"this_property": ["r²SCAN single point with band energies (10 atoms, 288 k-points, bands at 56 k-points): 22 s on 4 vCPUs (AMD EPYC).", "r²SCAN single point with band energies, 4 runs (10 atoms, 288 k-points): from 10 s (bands at 128 k-points) to 19 s (bands at 320 k-points) on 16 vCPUs (AMD EPYC), summing to 61 s.", "BoltzTraP2, band interpolation and Boltzmann transport, 3 runs (10 atoms, 9 bands): from 5 s (304 irreducible k-points) to 8 s (128 irreducible k-points) on 4 vCPUs (AMD EPYC), summing to 20 s.", "Together these used 19 vCPU-minutes."]}}